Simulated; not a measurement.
{"formula": "Li4BiInO6", "space_group": "C2", "property": "Bader charges", "method": {"name": "r²SCAN, with Bader's analysis of the density", "program": "our DFT code", "known_error": "In our tests on over 100 crystals, our DFT code's and VASP's mean charges of an element differed by 0.01 e in the median, and by about 0.3 e at most, in perchlorates, where our DFT code's match a calculation with all the electrons."}, "notes": ["A Bader charge is not an oxidation state: in a salt it's usually smaller, and in an alloy it also counts how the atoms share the space.", "Our own script averages the atoms' charges, and gives any maximum of the density on a bond between two like atoms of a non-metal or metalloid to those atoms.", "The values leave out spin–orbit coupling.", "The remaining notes are on the crystal's structure and ground state.", "The gap of an oxide of Zn, Cd, In or tetravalent Sn in r²SCAN is often half the real one."], "values": {"mean_charges_e": {"Li": 0.91, "Bi": 2.52, "In": 1.9, "O": -1.34}, "mean_basin_volumes_Å3": {"Li": 3.2, "Bi": 12.1, "In": 11.3, "O": 14.9}}, "structure": {"cell": {"a": 5.415, "b": 9.357, "c": 5.283, "beta": 110.03}, "sites": [["Li", "2a", 0, 0, 0], ["Li", "2a", 0, 0.3113, 0], ["Li", "2a", 0, 0.6508, 0], ["Li", "2b", 0, 0.1549, 0.5], ["Bi", "2b", 0, 0.488, 0.5], ["In", "2b", 0, 0.8224, 0.5], ["O", "4c", 0.2351, 0.6509, 0.7451], ["O", "4c", 0.241, 0.4868, 0.262], ["O", "4c", 0.2457, 0.33, 0.742]], "relaxed_in": "r²SCAN", "starting_structure": "a calculated one from the Open Quantum Materials Database"}, "ground_state": {"method": "r²SCAN", "program": "our DFT code", "energy_above_hull_meV_per_atom": 0, "magnetic_order": "none"}, "run_times": {"this_property": ["Our DFT code, r²SCAN single point with Bader charges (12 atoms, 288 k-points): 37 s on 4 vCPUs (Intel Xeon)."]}}